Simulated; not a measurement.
{"material": "amorphous Si₉₄Al₆ oxynitride with 76% N", "family": "silicate glasses and oxynitrides", "design": {"base": "Si", "second": "Al", "second_percent": 6, "third": null, "third_percent": 0, "fourth": null, "fourth_percent": 0, "nitrogen": 76}, "nominal_atomic_percent": {"Al": 2.47, "N": 44.69, "O": 14.11, "Si": 38.72}, "method": "The learned potential PET-MAD-S 1.6 cooled 6 melts of about 100 atoms (starting temperature 3800 to 4200 K) at 83 to 93 K/ps, with its pressure corrected to DFT's, to 45% of their starting temperature, and then to 300 K in a few ps. r²SCAN+rVV10 then relaxed each glass's atoms and volume at 0 K. Springs kept the hot anions from pairing. So fast a quench leaves more disorder than a real glass has, and the composition may really crystallise or unmix. VASP then calculated the cells in r²SCAN+rVV10 at one k-point, without spin. A cell counts as relaxed if no force is over 0.15 eV/Å. A learned potential proposes how the ions follow a strain or a field, and directions in which it slides are pinned. That can leave one cell's modulus a fifth too high. The moduli are Voigt's averages, an upper bound. Neighbours are counted within 1.32 times the cation's usual distance to its three nearest anions, and their means are over the cations. The mean bond length averages each kind of bond's median. The formation energy is from the elements' crystals and molecules, whose runs had their own cutoff and k-meshes, with no correction. The electrons' responses are plain r²SCAN's. The spectrum is of independent electrons on a finer mesh, with the empty bands raised by HSE06's shift. Tauc's line is fitted where α is 30,000 to 200,000 per cm, and no gap is given where it ends well below the cells' lowest transitions. The index is at 633 nm, from ε∞ in a finite field, with that spectrum's dispersion.", "check_against_measurements": {"summary": "Against measurements on dense films and bulk glasses of oxides and oxynitrides, this method's mean error, and its root-mean-square error in a change, were: density 1% low and 5% (45 cases); Young's modulus 18% low and 21% (29 cases); index 1% high and 3% (34 cases); dielectric constant κ 3% low and 37% (76 cases); Tauc gap 13% low and 23% (31 cases, and 1 with no value). Over amorphous materials of all sorts, they were 1% high and 2% for 50 bond lengths, and 1% high and 13% for 53 coordination numbers. No formation energy or thermal conductivity was compared.", "properties": {"density": {"bar": "met", "least_change_taken_as_resolved": "12%"}, "Young's modulus": {"bar": "missed, with an error in a change of 21% (23% among films), against a bar of 11% and 64% for predicting no change", "least_change_taken_as_resolved": "26%"}, "refractive index": {"bar": "missed, with an error in a change of 4.1% among films, against a bar of 3.5% and 19% for predicting no change", "least_change_taken_as_resolved": "7%"}, "dielectric constant κ": {"bar": "missed, with an error in a change of 37% (45% among films), against a bar of 15% and 90% for predicting no change", "least_change_taken_as_resolved": "45%"}, "Tauc gap": {"bar": "missed, with an error in a change of 23%, against a bar of 9% and 39% for predicting no change", "least_change_taken_as_resolved": "26%"}, "mean bond length": {"bar": "missed, with an error in a change of 2.7% among films, against a bar of 2% and 22% for predicting no change", "least_change_taken_as_resolved": "4%"}, "mean coordination number": {"bar": "missed, with an error in a change of 13% (15% among films), against a bar of 10% and 69% for predicting no change", "least_change_taken_as_resolved": "17%"}}}, "density_g_per_cm3": {"mean": 2.958, "standard_error": 0.032, "cells": 6}, "youngs_modulus_gpa": {"mean": 224.926, "standard_error": 6.89, "cells": 6}, "refractive_index": {"mean": 1.922, "standard_error": 0.011, "cells": 4}, "static_dielectric_constant": {"mean": 7.658, "standard_error": 0.319, "cells": 4}, "tauc_gap_ev": {"mean": 4.965, "standard_error": 0.127, "cells": 4}, "mean_coordination": {"mean": 4.0, "standard_error": 0.023, "cells": 6}, "mean_bond_length_angstrom": {"mean": 1.728, "standard_error": 0.001, "cells": 6}, "formation_energy_ev_per_atom": {"mean": -1.463, "standard_error": 0.012, "cells": 6}, "reuss_lower_bound_on_youngs_modulus_gpa": 219.68, "neighbours": {"Al": {"N": {"number": 3.267, "median_distance_angstrom": 1.866}, "O": {"number": 0.8, "median_distance_angstrom": 1.764}}, "N": {"Al": {"number": 0.182, "median_distance_angstrom": 1.866}, "Si": {"number": 2.84, "median_distance_angstrom": 1.738}}, "O": {"Al": {"number": 0.141, "median_distance_angstrom": 1.764}, "Si": {"number": 1.965, "median_distance_angstrom": 1.639}}, "Si": {"N": {"number": 3.279, "median_distance_angstrom": 1.738}, "O": {"number": 0.717, "median_distance_angstrom": 1.639}}}, "spectrum": {"note": "Near and below the gap it includes the defect states that so fast a quench leaves.", "photon_energy_ev": [4.0, 4.5, 5.0, 5.5, 6.0, 6.5, 7.0, 7.5, 8.0], "epsilon_2": [0.002, 0.04, 0.075, 0.168, 0.425, 0.77, 1.327, 1.909, 2.464]}, "notes_on_the_results": {"remarks": ["HSE06's highest filled and lowest empty levels at Γ, which may be a defect's, lie 4.17, 4.71, 4.62, 3.61 eV apart in the cells. It puts the six levels on each side of the gap 0.94 eV further apart, on average, than r²SCAN does.", "Tauc's line is fitted to the cells' mean r²SCAN spectrum of independent electrons, raised by that much, where α is 30,000 to 200,000 cm⁻¹. α first reaches 10,000 cm⁻¹ at 5.10 eV and 100,000 cm⁻¹ at 6.45 eV.", "The cells' own indices are 1.914, 1.938, 1.940, 1.895, and those cells' mean density is 2.946 g/cm³."]}, "run_times": ["melt and quench on the learned potential PET-MAD-S 1.6 (with VASP's single points, to correct its pressure), 6 runs (97 to 102 atoms): 5,215 to 6,561 s each on 4 vCPUs (AMD EPYC).", "r²SCAN+rVV10 relaxation in VASP, 6 runs (97 to 102 atoms): 167 to 459 s each on 16 vCPUs (AMD EPYC, Intel Xeon).", "r²SCAN response to a field in VASP, 4 runs (97 to 102 atoms): 626 to 934 s each on 16 vCPUs (AMD EPYC).", "r²SCAN+rVV10 force constants in VASP, 4 runs (97 to 102 atoms): 325 to 618 s each on 16 vCPUs (AMD EPYC, Intel Xeon).", "r²SCAN+rVV10 elastic constants in VASP, 6 runs (97 to 102 atoms): 709 to 820 s each on 16 vCPUs (AMD EPYC, Intel Xeon).", "HSE06 levels in VASP, 4 runs (97 to 102 atoms): 79 to 113 s each on 16 vCPUs (AMD EPYC).", "r²SCAN optical spectrum in VASP, 4 runs (97 to 102 atoms): 304 to 622 s each on 16 vCPUs (AMD EPYC, Intel Xeon)."]}